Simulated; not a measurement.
{"formula": "La2ScIr4Ga3", "space_group": "P-4m2", "property": "Bader charges", "method": {"name": "r²SCAN, with Bader's analysis of the density", "program": "our DFT code", "known_error": "In our tests on over 100 crystals, our DFT code's and VASP's mean charges of an element differed by 0.01 e in the median, and by about 0.3 e at most, in perchlorates, where our DFT code's match a calculation with all the electrons."}, "notes": ["Sites are numbered by element in the order of the structure's list, and are given only where an element's atoms differ by 0.05 e or more.", "A Bader charge is not an oxidation state: in a salt it's usually smaller, and in an alloy it also counts how the atoms share the space.", "Our own script averages the atoms' charges, and gives any maximum of the density on a bond between two like atoms of a non-metal or metalloid to those atoms.", "Electrons between the atoms, as in an electride, count as an atom's unless the density has a maximum there.", "The values leave out spin–orbit coupling."], "values": {"mean_charges_e": {"La": 1.62, "Sc": 1.53, "Ir": -1.41, "Ga": 0.3}, "charges_of_unlike_sites_e": {"Ir1": -1.02, "Ir2": -1.04, "Ir3": -1.8, "Ga1": 0.16, "Ga2": 0.36}, "mean_basin_volumes_Å3": {"La": 21.0, "Sc": 11.0, "Ir": 24.9, "Ga": 14.3}}, "structure": {"cell": {"a": 4.249, "c": 10.818}, "sites": [["La", "2g", 0, 0.5, 0.2698], ["Sc", "1a", 0, 0, 0], ["Ir", "1c", 0.5, 0.5, 0.5], ["Ir", "1d", 0, 0, 0.5], ["Ir", "2g", 0, 0.5, 0.8545], ["Ga", "1b", 0.5, 0.5, 0], ["Ga", "2g", 0, 0.5, 0.619]], "relaxed_in": "r²SCAN", "starting_structure": "a calculated one from the Alexandria database"}, "ground_state": {"method": "r²SCAN", "program": "our DFT code", "energy_above_hull_meV_per_atom": 27, "magnetic_order": "none"}, "run_times": {"this_property": ["Our DFT code, r²SCAN single point with Bader charges (10 atoms, 432 k-points): 49 s on 4 vCPUs (AMD EPYC)."]}}